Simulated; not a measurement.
{"formula": "VMn4Al3", "space_group": "P4/mmm", "property": "magnetic ground state among collinear orders", "method": {"name": "r²SCAN", "program": "dft", "known_error": "On metals of V to Ni other than oxides and halides in our tests, it told rightly whether a magnet has a net moment or is an antiferromagnet in 82 of 96, made strong magnets' net moments 14% too large on average, and gave moments to 13 of 22 that have no magnetic order. Its competing phases and elements may have used any of our builds. Put on one zero, their energies agreed within 0.13 meV per atom in nine of ten, but about one magnetic run in fifty ended in another state."}, "notes": ["The moments are spins alone, and a site's is that within a sphere whose radius is about 0.4 of its atom's shortest bond.", "A label such as Mn1 counts that element's sites, in the structure's order.", "Moments that are too large can reverse the polarisation's sign, as they do in iron.", "In our tests r²SCAN made most magnetic metals' net moments too large, a few by over half. A weak moment can be several times too large, and even a large one may not be real.", "r²SCAN's large moments on Mn made several metals' volumes over 5% too large in our tests."], "caution": "Some of these results are doubtful; see the notes after them.", "structure": {"cell": {"a": 3.082, "c": 11.82}, "sites": [["V", "1a", 0, 0, 0], ["Mn", "2h", 0.5, 0.5, 0.12], ["Mn", "2h", 0.5, 0.5, 0.3745], ["Al", "1b", 0, 0, 0.5], ["Al", "2g", 0, 0, 0.2474]], "relaxed_in": "r²SCAN", "starting_structure": "a calculated one from the Alexandria database"}, "values": {"magnetic_order": "ferrimagnetic", "kind_of_order_is_decided_in_this_method": true, "net_moment_μB_per_formula_unit": 10.97, "magnetisation_T": 1.14, "site_moments_μB": {"V": -1.91, "Mn1": 3.33, "Mn2": 3.35, "Al1": -0.09, "Al2": -0.1}, "spin_polarisation_at_fermi_level_percent": -19, "list_of_orders": [{"order": "the ground state's order (spins opposed in all of the Mn1–V pairs at 2.60 Å, none of the Mn2–Mn2 pairs at 2.98 Å and none of the Mn1–Mn2 pairs at 3.02 Å)", "energy_meV_per_magnetic_atom": 0}, {"order": "spins opposed in all of the Mn1–V pairs at 2.60 Å, all of the Mn2–Mn2 pairs at 2.98 Å and none of the Mn1–Mn2 pairs at 3.02 Å", "energy_meV_per_magnetic_atom": 29}, {"order": "spins opposed in all of the Mn1–V pairs at 2.60 Å, all of the Mn2–Mn2 pairs at 2.98 Å and half of the Mn1–Mn2 pairs at 3.02 Å", "energy_meV_per_magnetic_atom": 52}]}, "ground_state": {"method": "r²SCAN", "program": "dft", "energy_above_hull_meV_per_atom": 50}, "notes_on_the_results": {"notes": ["By their coarse meshes of k-points, the list's energies can be several meV off.", "The polarisation is averaged over about 0.1 eV, and is negative since it favours the minority spin.", "Spins are opposed in all of the Mn1–V pairs at 2.60 Å and in none of the Mn1–Mn1 pairs at 2.84 Å.", "This is the lowest state found from 29 collinear starts. The list's distances and energies, per V or Mn atom, are from rougher runs with fewer k-points, on the structure relaxed from parallel spins. Some spins of a parallel start turned over by themselves, so there is no relaxed parallel state to compare with. The list leaves out further states, from +67 up."]}}